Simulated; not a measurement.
{"formula": "CuAuSe2S2", "space_group": "P2_1/m", "property": "lattice thermal conductivity", "of": {"temperature_K": 300}, "method": {"name": "the phonons' Boltzmann equation with three-phonon, four-phonon and isotope scattering, and wave-like tunnelling between branches, on forces from r²SCAN", "program": "The DFT code, phono3py 4.13 and FourPhonon 1.3, with our own scripts for the force constants", "known_error": "In our test of r²SCAN near 300 K on 44 crystals that are bonded in three dimensions, it lay typically 13% above single crystals' measured values and 50% above polycrystals', and one in ten was off by a factor of 2."}, "notes": ["Cu and Au are ordered here on sites with like surroundings, over which a real sample may mix them at random. The conductivity is the ordered model's. Scattering by disorder is left out, so the disordered alloy's may be several times lower, above all where it mixes unlike masses.", "The conductivity is a mean over directions, for the perfect lattice as it is at 0 K, whether or not that survives to this temperature.", "The force constants were fitted to the forces in 118 randomly displaced supercells, with Born charges found by perturbation theory with r²SCAN.", "The strongest bonds set the cubic forces' share, which says little of a loosely held atom.", "The carriers' medians are weighted by the heat that each mode carries, and that of the free path needn't be the product of the other two. These medians follow whichever modes still carry the heat, so more scattering can raise them.", "The carriers' speed along a direction is only its part that way, and the figures that name no direction are of the mean.", "Branches are counted from the lowest at each wavevector.", "The phonons' mesh has 637 wavevectors, and a listed mode's share of the heat is that of all its equivalent wavevectors together. The modes nearest Γ also stand for the longer waves that the mesh misses, so their shares, and those of the lowest frequencies, depend on the mesh.", "Tunnelling between branches is in the conductivity, and is left out of the shares of the heat and of the medians.", "An element's sites are numbered in the order in which the structure lists them.", "Wavevectors q are in the reciprocal axes of the conventional cell.", "The values leave out spin–orbit coupling.", "The remaining notes are on the crystal's structure and ground state.", "r²SCAN puts Cu's and Ag's filled d levels too high, so such a compound's gap is typically 0.6 to 1.1 eV too narrow, and can close."], "structure": {"cell": {"a": 4.584, "b": 7.113, "c": 7.873, "beta": 95.37}, "sites": [["Cu", "2e", 0.4249, 0.25, 0.3393], ["Au", "2a", 0, 0, 0], ["Se", "2e", 0.5681, 0.25, 0.6413], ["Se", "2e", 0.649, 0.25, 0.0731], ["S", "4f", 0.1209, 0.5072, 0.3014]], "relaxed_in": "r²SCAN", "starting_structure": "a calculated one from the Open Quantum Materials Database"}, "values": {"conductivity_W_per_m_K": 5.0, "conductivity_by_axis_W_per_m_K": {"a": 2.5, "b": 5.7, "c": 6.6}, "principal_conductivities_W_per_m_K": [2.4, 5.7, 6.9], "isotopically_pure_conductivity_W_per_m_K": 5.0, "conductivity_in_100_nm_grains_W_per_m_K": 2.8, "conductivity_by_axis_within_one_100_nm_grain_W_per_m_K": {"a": 1.3, "b": 3.5, "c": 3.5}, "frequency_below_which_heat_is_carried_in_100_nm_grains_cm-1": {"50%": 45, "90%": 84}, "percent_of_heat_by_the_lowest_three_branches_in_100_nm_grains": 70, "lattice_thermal_diffusivity_mm2_per_s": 2.8, "isochoric_heat_capacity_MJ_per_m3_K": 1.81, "heat_carriers": {"median_free_path_nm": 69, "median_speed_km_per_s": 1.9, "median_lifetime_ps": 34, "percent_of_heat_capacity_that_carries_half_the_heat": 0.84}, "heat_carriers_along_the_best_direction": {"median_speed_km_per_s": 1.6, "median_lifetime_ps": 35, "percent_of_heat_capacity_that_carries_half_the_heat": 0.48}, "heat_carriers_along_the_worst_direction": {"median_speed_km_per_s": 1.2, "median_lifetime_ps": 47, "percent_of_heat_capacity_that_carries_half_the_heat": 0.26}, "frequency_below_which_heat_is_carried_cm-1": {"50%": 35, "90%": 72}, "percent_of_heat_by_frequency_cm-1": {"0 to 20": 24, "20 to 30": 19, "30 to 40": 17, "40 to 50": 15, "50 to 60": 9, "60 to 70": 5, "70 to 80": 4, "80 to 90": 2, "over 90": 5}, "percent_of_heat_by_branch": {"1": 29, "2": 28, "3": 26, "4": 4, "5": 3, "6": 2, "7 to 36": 8}, "modes_that_carry_the_most_heat": [{"branch": 2, "at": "q = (0, 0, 1/7)", "equivalent_wavevectors": 2, "frequency_cm-1": 13, "speed_km_per_s": 2.1, "lifetime_ps": 490, "percent_of_heat": 4.1}, {"branch": 3, "at": "q = (1/13, 0, 0)", "equivalent_wavevectors": 2, "frequency_cm-1": 15, "speed_km_per_s": 3.2, "lifetime_ps": 140, "percent_of_heat": 2.4}, {"branch": 1, "at": "q = (1/13, 0, 0)", "equivalent_wavevectors": 2, "frequency_cm-1": 11, "speed_km_per_s": 1.9, "lifetime_ps": 360, "percent_of_heat": 2.2}, {"branch": 1, "at": "q = (0, 0, 1/7)", "equivalent_wavevectors": 2, "frequency_cm-1": 12, "speed_km_per_s": 2.0, "lifetime_ps": 280, "percent_of_heat": 2.1}, {"branch": 3, "at": "q = (0, 1/7, 1/7)", "equivalent_wavevectors": 4, "frequency_cm-1": 35, "speed_km_per_s": 3.8, "lifetime_ps": 42, "percent_of_heat": 2.1}, {"branch": 2, "at": "q = (1/13, 1/7, 0)", "equivalent_wavevectors": 4, "frequency_cm-1": 17, "speed_km_per_s": 2.1, "lifetime_ps": 130, "percent_of_heat": 2.0}, {"branch": 3, "at": "q = (0, 1/7, 0)", "equivalent_wavevectors": 2, "frequency_cm-1": 26, "speed_km_per_s": 3.6, "lifetime_ps": 66, "percent_of_heat": 1.8}, {"branch": 3, "at": "q = (0, 0, 1/7)", "equivalent_wavevectors": 2, "frequency_cm-1": 28, "speed_km_per_s": 4.6, "lifetime_ps": 45, "percent_of_heat": 1.8}], "heat_capacity_weighted_anharmonic_linewidth_percent_of_frequency": 1.8, "cubic_forces_at_classical_thermal_displacements_percent_of_harmonic": 19, "four_phonon_percent_of_heat_carrying_phonons_scattering": 7, "tunnelling_percent_of_conductivity": 2}, "ground_state": {"method": "r²SCAN", "program": "dft", "energy_above_hull_meV_per_atom": 49, "magnetic_order": "none"}, "notes_on_the_results": {"notes": ["The direction of the lowest principal value lies 10° from a.", "The conductivity would be 8% higher without four-phonon scattering, and 1% lower in the relaxation-time approximation.", "Our own correction for the longest sound waves, which phono3py's mesh samples poorly, gives 14% of the conductivity.", "The grains' walls are taken to scatter every phonon. The conductivity in grains includes 0.12 W/(m K) of tunnelling, which was calculated again with the walls' scattering added to the modes' widths. The values by axis within one grain include tunnelling.", "By the fitted force constants, the lowest optical mode at Γ is 58 cm⁻¹, with 73% of its kinetic energy on Se (50% on Se1 and 24% on Se2), 16% on Cu and 11% on S; and the lowest mode of the waves that double the cell, at q = (0, 0, 1/2), is 34 cm⁻¹, moving the atoms mostly along a, with 52% of its kinetic energy on Au and 28% on Se (20% on Se2). Under 40 cm⁻¹ the fit can be off by tens of cm⁻¹, and can hide a weak instability. A mode can be low because its atoms are heavy, so these shares needn't show which atom is held most loosely.", "A separate calculation of its harmonic spectrum, by frozen waves, found no imaginary mode at its own wavevectors."]}, "run_times": {"this_property": ["Drawing of randomly displaced supercells: 1 s on 4 vCPUs (AMD EPYC).", "r²SCAN single point, 122 runs: from 11 s (36 atoms, 3×3×3 k-mesh) to 2.5 min (60 atoms, 18 k-points) on 16 vCPUs, summing to 68 min.", "r²SCAN DFPT permittivity and Born charges with their ground state (12 atoms, 90 k-points, further k-points of its own for the field's response): 58 s on 16 vCPUs (AMD EPYC).", "phono3py and FourPhonon, phonon Boltzmann transport with three-phonon scattering and randomly sampled four-phonon processes, after a fit of force constants to given forces (12 atoms, 637 three-phonon q-points): 4.8 min on 16 vCPUs (AMD EPYC).", "Together these used 20 vCPU-hours."]}}